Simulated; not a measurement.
{"series": "recombinative desorption, as the reaction changes (crystal: GaAs; face: (110); cover of the other sites: none; site: two bonded surface atoms; site's atoms: In and As)", "what_changes": "the reaction", "about": "These values are gathered from the members' own records, and the series may have further members that aren't given here. A pair of members is compared in the methods that have both. The methods disagree on it if two put it in opposite orders, each by more than any stated margin, and it's otherwise too close to tell if one is within that margin. Signs are counted likewise. A percentage is null where the mean size is within the margin. Agreement between methods doesn't show that they're right.", "quantities": [{"quantity": "the barrier from the lowest earlier minimum on the surface to the saddle, in eV", "methods_and_checks": ["Plane-wave PAW DFT on slabs in the DFT code, with no zero-point terms. A learned potential proposed the structures, r²SCAN+rVV10 converged them, and any other method is a single point on those. This sort of step missed our check against measurements. Against 6 measured barriers to the desorption of H₂ from Si, Ge and diamond, and of HCl and HBr from Ge, with zero-point terms added and the lowest of our mechanisms for each, r²SCAN+rVV10 was off by 0.33 eV on average (15% of their mean size), and too high in 4. On the same structures the error was 0.34 eV (15%) in HSE06-D3(BJ), 0.43 eV (19%) in rev-vdW-DF2, 0.49 eV (21%) in RPBE. Of 8 differences over 0.3 eV between those cases, r²SCAN+rVV10 had the right sign in 8, and was off by 0.63 eV (39%) on average. Most of the references rest on desorption peaks with an assumed prefactor, and are uncertain by about 15%. The largest misses, on diamond, are each for one mechanism. RPBE has no dispersion term, so can put a state that dispersion binds, as it does a large adsorbed molecule, far too high. The methods' agreement is therefore also counted without it."], "members": [{"member": "CH₃* + H* → CH₄(g), at two bonded surface atoms (In–CH₃ and As–H)", "note": "Its own record lists a doubt.", "r²SCAN+rVV10": 1.57, "HSE06-D3(BJ)": 1.65, "rev-vdW-DF2": 1.48, "RPBE": 1.52, "ωB97M-V": 1.85}, {"member": "H* + H* → H₂(g), at two bonded surface atoms (In–H and As–H)", "note": "Its own record lists a doubt.", "r²SCAN+rVV10": 1.44, "HSE06-D3(BJ)": 1.51, "rev-vdW-DF2": 1.33, "RPBE": 1.34, "ωB97M-V": 1.74}], "agreement": {"margin": 0.03, "all methods but RPBE": {"on_each_member's_sign": {"agree": 2, "disagree": 0}, "on_each_pair's_order": {"agree": 1, "disagree": 0}}, "all methods": {"on_each_member's_sign": {"agree": 2, "disagree": 0}, "on_each_pair's_order": {"agree": 1, "disagree": 0}}, "HSE06-D3(BJ) against r²SCAN+rVV10": {"on_each_member's_sign": {"agree": 2, "disagree": 0}, "on_each_pair's_order": {"agree": 1, "disagree": 0}, "mean_difference": 0.075, "mean_absolute_difference_as_percent_of_the_mean_size": 5.0, "mean_absolute_difference_in_changes_between_members_as_percent_of_their_mean_size": 7.7}, "rev-vdW-DF2 against r²SCAN+rVV10": {"on_each_member's_sign": {"agree": 2, "disagree": 0}, "on_each_pair's_order": {"agree": 1, "disagree": 0}, "mean_difference": -0.1, "mean_absolute_difference_as_percent_of_the_mean_size": 6.6, "mean_absolute_difference_in_changes_between_members_as_percent_of_their_mean_size": 15.4}, "ωB97M-V against r²SCAN+rVV10": {"on_each_member's_sign": {"agree": 2, "disagree": 0}, "on_each_pair's_order": {"agree": 1, "disagree": 0}, "mean_difference": 0.29, "mean_absolute_difference_as_percent_of_the_mean_size": 19.3, "mean_absolute_difference_in_changes_between_members_as_percent_of_their_mean_size": 15.4}, "RPBE against r²SCAN+rVV10": {"on_each_member's_sign": {"agree": 2, "disagree": 0}, "on_each_pair's_order": {"agree": 1, "disagree": 0}, "mean_difference": -0.075, "mean_absolute_difference_as_percent_of_the_mean_size": 5.0, "mean_absolute_difference_in_changes_between_members_as_percent_of_their_mean_size": 38.5}}}, {"quantity": "the largest rise on the whole way from the reactants to the products, any desorption included, in eV", "methods_and_checks": ["Plane-wave PAW DFT on slabs in the DFT code, with no zero-point terms. A learned potential proposed the structures, r²SCAN+rVV10 converged them, and any other method is a single point on those. This sort of step missed our check against measurements. Against 6 measured barriers to the desorption of H₂ from Si, Ge and diamond, and of HCl and HBr from Ge, with zero-point terms added and the lowest of our mechanisms for each, r²SCAN+rVV10 was off by 0.33 eV on average (15% of their mean size), and too high in 4. On the same structures the error was 0.34 eV (15%) in HSE06-D3(BJ), 0.43 eV (19%) in rev-vdW-DF2, 0.49 eV (21%) in RPBE. Of 8 differences over 0.3 eV between those cases, r²SCAN+rVV10 had the right sign in 8, and was off by 0.63 eV (39%) on average. Most of the references rest on desorption peaks with an assumed prefactor, and are uncertain by about 15%. The largest misses, on diamond, are each for one mechanism. RPBE has no dispersion term, so can put a state that dispersion binds, as it does a large adsorbed molecule, far too high. The methods' agreement is therefore also counted without it."], "members": [{"member": "CH₃* + H* → CH₄(g), at two bonded surface atoms (In–CH₃ and As–H)", "note": "Its own record lists a doubt.", "r²SCAN+rVV10": 1.57, "HSE06-D3(BJ)": 1.65, "rev-vdW-DF2": 1.48, "RPBE": 1.52, "ωB97M-V": 1.85}, {"member": "H* + H* → H₂(g), at two bonded surface atoms (In–H and As–H)", "note": "Its own record lists a doubt.", "r²SCAN+rVV10": 1.44, "HSE06-D3(BJ)": 1.51, "rev-vdW-DF2": 1.33, "RPBE": 1.34, "ωB97M-V": 1.74}], "agreement": {"margin": 0.03, "all methods but RPBE": {"on_each_member's_sign": {"agree": 2, "disagree": 0}, "on_each_pair's_order": {"agree": 1, "disagree": 0}}, "all methods": {"on_each_member's_sign": {"agree": 2, "disagree": 0}, "on_each_pair's_order": {"agree": 1, "disagree": 0}}, "HSE06-D3(BJ) against r²SCAN+rVV10": {"on_each_member's_sign": {"agree": 2, "disagree": 0}, "on_each_pair's_order": {"agree": 1, "disagree": 0}, "mean_difference": 0.075, "mean_absolute_difference_as_percent_of_the_mean_size": 5.0, "mean_absolute_difference_in_changes_between_members_as_percent_of_their_mean_size": 7.7}, "rev-vdW-DF2 against r²SCAN+rVV10": {"on_each_member's_sign": {"agree": 2, "disagree": 0}, "on_each_pair's_order": {"agree": 1, "disagree": 0}, "mean_difference": -0.1, "mean_absolute_difference_as_percent_of_the_mean_size": 6.6, "mean_absolute_difference_in_changes_between_members_as_percent_of_their_mean_size": 15.4}, "ωB97M-V against r²SCAN+rVV10": {"on_each_member's_sign": {"agree": 2, "disagree": 0}, "on_each_pair's_order": {"agree": 1, "disagree": 0}, "mean_difference": 0.29, "mean_absolute_difference_as_percent_of_the_mean_size": 19.3, "mean_absolute_difference_in_changes_between_members_as_percent_of_their_mean_size": 15.4}, "RPBE against r²SCAN+rVV10": {"on_each_member's_sign": {"agree": 2, "disagree": 0}, "on_each_pair's_order": {"agree": 1, "disagree": 0}, "mean_difference": -0.075, "mean_absolute_difference_as_percent_of_the_mean_size": 5.0, "mean_absolute_difference_in_changes_between_members_as_percent_of_their_mean_size": 38.5}}}, {"quantity": "the reaction energy, in eV", "methods_and_checks": ["Plane-wave PAW DFT on slabs in the DFT code, with no zero-point terms. A learned potential proposed the structures, r²SCAN+rVV10 converged them, and any other method is a single point on those. This sort of step missed our check against measurements. Against 6 measured barriers to the desorption of H₂ from Si, Ge and diamond, and of HCl and HBr from Ge, with zero-point terms added and the lowest of our mechanisms for each, r²SCAN+rVV10 was off by 0.33 eV on average (15% of their mean size), and too high in 4. On the same structures the error was 0.34 eV (15%) in HSE06-D3(BJ), 0.43 eV (19%) in rev-vdW-DF2, 0.49 eV (21%) in RPBE. Of 8 differences over 0.3 eV between those cases, r²SCAN+rVV10 had the right sign in 8, and was off by 0.63 eV (39%) on average. Most of the references rest on desorption peaks with an assumed prefactor, and are uncertain by about 15%. The largest misses, on diamond, are each for one mechanism. RPBE has no dispersion term, so can put a state that dispersion binds, as it does a large adsorbed molecule, far too high. The methods' agreement is therefore also counted without it."], "members": [{"member": "CH₃* + H* → CH₄(g), at two bonded surface atoms (In–CH₃ and As–H)", "note": "Its own record lists a doubt.", "r²SCAN+rVV10": -0.4, "HSE06-D3(BJ)": -0.34, "rev-vdW-DF2": -0.5, "RPBE": -0.85, "ωB97M-V": -0.31}, {"member": "H* + H* → H₂(g), at two bonded surface atoms (In–H and As–H)", "note": "Its own record lists a doubt.", "r²SCAN+rVV10": -0.01, "HSE06-D3(BJ)": 0.04, "rev-vdW-DF2": -0.16, "RPBE": -0.32, "ωB97M-V": 0.09}], "agreement": {"margin": 0.03, "all methods but RPBE": {"on_each_member's_sign": {"agree": 1, "disagree": 1}, "on_each_pair's_order": {"agree": 1, "disagree": 0}}, "all methods": {"on_each_member's_sign": {"agree": 1, "disagree": 1}, "on_each_pair's_order": {"agree": 1, "disagree": 0}}, "HSE06-D3(BJ) against r²SCAN+rVV10": {"on_each_member's_sign": {"agree": 1, "disagree": 0, "too_close_to_tell": 1}, "on_each_pair's_order": {"agree": 1, "disagree": 0}, "mean_difference": 0.055, "mean_absolute_difference_as_percent_of_the_mean_size": 26.8, "mean_absolute_difference_in_changes_between_members_as_percent_of_their_mean_size": 2.6}, "rev-vdW-DF2 against r²SCAN+rVV10": {"on_each_member's_sign": {"agree": 1, "disagree": 0, "too_close_to_tell": 1}, "on_each_pair's_order": {"agree": 1, "disagree": 0}, "mean_difference": -0.125, "mean_absolute_difference_as_percent_of_the_mean_size": 61.0, "mean_absolute_difference_in_changes_between_members_as_percent_of_their_mean_size": 12.8}, "ωB97M-V against r²SCAN+rVV10": {"on_each_member's_sign": {"agree": 1, "disagree": 0, "too_close_to_tell": 1}, "on_each_pair's_order": {"agree": 1, "disagree": 0}, "mean_difference": 0.095, "mean_absolute_difference_as_percent_of_the_mean_size": 46.3, "mean_absolute_difference_in_changes_between_members_as_percent_of_their_mean_size": 2.6}, "RPBE against r²SCAN+rVV10": {"on_each_member's_sign": {"agree": 1, "disagree": 0, "too_close_to_tell": 1}, "on_each_pair's_order": {"agree": 1, "disagree": 0}, "mean_difference": -0.38, "mean_absolute_difference_as_percent_of_the_mean_size": 185.4, "mean_absolute_difference_in_changes_between_members_as_percent_of_their_mean_size": 35.9}}}]}